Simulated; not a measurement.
{"formula": "BaCaMg6", "space_group": "Amm2", "property": "Bader charges", "method": {"name": "r²SCAN, with Bader's analysis of the density", "program": "our DFT code", "known_error": "In our tests on over 100 crystals, our DFT code's and VASP's mean charges of an element differed by 0.01 e in the median, and by about 0.3 e at most, in perchlorates, where our DFT code's match a calculation with all the electrons."}, "notes": ["Sites are numbered by element in the order of the structure's list, and are given only where an element's atoms differ by 0.05 e or more.", "A Bader charge is not an oxidation state: in a salt it's usually smaller, and in an alloy it also counts how the atoms share the space.", "Our own script averages the atoms' charges, and gives any maximum of the density on a bond between two like atoms of a non-metal or metalloid to those atoms.", "Electrons between the atoms, as in an electride, count as an atom's unless the density has a maximum there."], "values": {"mean_charges_e": {"Ba": 0.85, "Ca": 1.26, "Mg": -0.35}, "charges_of_unlike_sites_e": {"Mg1": -0.3, "Mg2": -0.16, "Mg3": -0.37, "Mg4": -0.46}, "mean_basin_volumes_Å3": {"Ba": 32.1, "Ca": 18.4, "Mg": 31.6}}, "structure": {"cell": {"a": 5.313, "b": 7.578, "c": 11.922}, "sites": [["Ba", "2a", 0, 0, 0], ["Ca", "2b", 0.5, 0, 0.2901], ["Mg", "2a", 0, 0, 0.4783], ["Mg", "2b", 0.5, 0, 0.7997], ["Mg", "4d", 0, 0.2047, 0.7288], ["Mg", "4e", 0.5, 0.204, 0.5583]], "relaxed_in": "r²SCAN", "starting_structure": "a calculated one from the Alexandria database"}, "ground_state": {"method": "r²SCAN", "program": "our DFT code", "energy_above_hull_meV_per_atom": 118, "magnetic_order": "none"}, "run_times": {"this_property": ["Our DFT code, r²SCAN single point with Bader charges (8 atoms, 420 k-points): 43 s on 4 vCPUs (Intel Xeon)."]}}